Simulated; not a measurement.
{"formula": "Rb3Tl4InI8", "space_group": "R-3m", "property": "electric field gradients and quadrupole couplings", "method": {"name": "r²SCAN+rVV10", "program": "dft", "known_error": "In our tests on 74 crystals, 83 quadrupole couplings of various elements lay typically 10% from the measured ones, and within 25% four times in five, though small ones can be far off."}, "notes": ["The gradients are for atoms at rest. Vzz is the tensor's principal value of largest size. A coupling is the size of eQVzz/h, for the isotope's tabulated quadrupole moment Q (Stone, IAEA, INDC(NDS)-0833, 2021). A site's number counts its element's sites in the structure's order.", "Spin–orbit coupling is left out, which can move the gradients at and beside Tl, In and I. In our tests it moved some heavy elements' by next to nothing, and Bi's in Bi₂Se₃ by over half.", "We haven't compared a gradient at Tl1 and Tl2 with measurement, so the known error doesn't cover it.", "The remaining notes are on the crystal's structure and ground state.", "Without spin–orbit coupling, the gap in r²SCAN+rVV10 of a halide of Tl or Pb is typically about 10% too narrow.", "With spin–orbit coupling a gap in r²SCAN+rVV10 is usually too narrow, so it needn't be nearer the real one than the gap without."], "caution": "Some of these results are doubtful; see the notes after them.", "structure": {"cell": {"a": 10.006, "c": 24.586}, "sites": [["Rb", "9d", 0.5, 0, 0.5], ["Tl", "3a", 0, 0, 0], ["Tl", "9e", 0.5, 0, 0], ["In", "3b", 0, 0, 0.5], ["I", "6c", 0, 0, 0.2538], ["I", "18h", 0.1637, 0.8363, 0.5855]], "relaxed_in": "r²SCAN+rVV10", "starting_structure": "a calculated one from the Alexandria database"}, "values": {"sites": {"Rb": {"Vzz_1e21_V_per_m2": 0.48, "asymmetry": 0.86, "isotope": "87Rb", "quadrupole_coupling_size_MHz": 1.55, "highest_NQR_line_MHz": 0.868}, "Tl1": {"Vzz_1e21_V_per_m2": 0.99, "asymmetry": 0.0}, "Tl2": {"Vzz_1e21_V_per_m2": -0.87, "asymmetry": 0.31}, "In": {"Vzz_1e21_V_per_m2": -0.42, "asymmetry": 0.0, "isotope": "115In", "quadrupole_coupling_size_MHz": 7.9, "highest_NQR_line_MHz": 1.32}, "I1": {"Vzz_1e21_V_per_m2": 0.176, "asymmetry": 0.0, "Vzz_axis": "along c", "isotope": "127I", "quadrupole_coupling_size_MHz": 2.92, "highest_NQR_line_MHz": 0.877}, "I2": {"Vzz_1e21_V_per_m2": 6.5, "asymmetry": 0.03, "Vzz_axis": "along its bonds to In and Tl", "isotope": "127I", "quadrupole_coupling_size_MHz": 108, "highest_NQR_line_MHz": 32.4}}}, "ground_state": {"method": "r²SCAN+rVV10", "program": "dft", "energy_above_hull_meV_per_atom": 26, "magnetic_order": "none"}, "notes_on_the_results": {"notes": ["By Löwdin's projections, I1's p orbital along the axis of Vzz holds 1.84 electrons, and the two across it 1.83 each on average; I2's p orbital along the axis of Vzz holds 1.75 electrons, and the two across it 1.83 each on average. These counts move charge from anions to cations, so they compare only between sites with like neighbours, and to about 0.03 electron. In our tests an imbalance of under 0.2 electron followed the gradient poorly.", "Where the asymmetry is near 1, Vzz's sign and axis say little."]}, "run_times": {"this_property": ["r²SCAN+rVV10 single point with electric field gradients (16 atoms, 4×4×4 k-mesh): 40 s on 4 vCPUs (Intel Xeon).", "r²SCAN+rVV10 single point (16 atoms, 4×4×4 k-mesh): 54 s on 4 vCPUs (Intel Xeon).", "Together these used 6.3 vCPU-minutes."]}}